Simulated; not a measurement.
{"formula": "Ba3LaRh2O9", "space_group": "P-3m1", "property": "relaxed structure and formation energy", "method": {"name": "r²SCAN", "program": "dft", "known_error": "On oxides and halides in our tests, it missed measured formation enthalpies by 0.07 eV per atom and volumes by 1% on average. Its competing phases and elements may have used any of our builds. Put on one zero, their energies agreed within 0.13 meV per atom in nine of ten, but about one magnetic run in fifty ended in another state."}, "notes": ["A learned potential took the relaxation's first steps, and DFT finished it. No distortion of lower symmetry was looked for, except any that an order of spins or orbitals brings, so the crystal may be unstable against one.", "The hull is built from a list of measured and predicted phases of these elements, in the same method. Most of those were relaxed by a learned potential and then loosely by DFT, which in a few left the potential's cell as it was.", "In our tests the cohesive energies of 22 transition metals missed by 0.4 eV per atom on average, and a compound carries its elements' errors in proportion.", "The states at the Fermi level are averaged over about 0.1 eV.", "A label such as Ba1 counts that element's sites, in the structure's order.", "The formation energy is relative to bcc Ba, double hcp La, fcc Rh and O₂ molecules.", "Our list of phases has no other structure of this formula, so none was compared.", "Without a U, r²SCAN can turn an insulating oxide or halide with moments into a metal.", "The calculation leaves out spin–orbit coupling, which is strong on Rh, and can change or remove the moments, and with them the order and any gap.", "r²SCAN can give a metal moments that are too large, or that the real one lacks, and can choose the wrong order."], "caution": "Some of these results are doubtful; see the notes after them.", "values": {"formation_energy_eV_per_atom": -2.262, "energy_above_hull_meV_per_atom": 8, "cohesive_energy_eV_per_atom": 5.36, "band_gap_eV": 0.0, "states_at_fermi_level_per_eV_per_atom": 0.33, "unenhanced_sommerfeld_coefficient_mJ_per_K2_per_mol_of_atoms": 0.78, "density_g_per_cm3": 6.8, "volume_Å3_per_atom": 14.66, "magnetic_order": "ferromagnetic", "kind_of_order_is_decided_in_this_method": true, "net_moment_μB_per_formula_unit": 3.0, "dimensions_of_bonding": 3, "is_polar": false, "nearest_neighbours_Å": {"Rh–O": 1.93, "La–O": 2.31, "Ba–O": 2.84}, "neighbours": {"Ba1": "12 O (6 at 2.91 and 6 at 2.94 Å) [BaO₁₂ cuboctahedron]", "Ba2": "12 O (3 at 2.84, 6 at 2.94 and 3 at 3.22 Å) [BaO₁₂ cuboctahedron]", "La": "6 O at 2.31 Å [LaO₆ octahedron, angles 87 to 93°]", "Rh": "6 O (3 at 1.93 and 3 at 2.03 Å) [RhO₆ octahedron]", "O1": "2 Rh at 2.03 Å (180° apart) and 4 Ba (2 at 2.84 and 2 at 2.94 Å)", "O2": "1 Rh at 1.93 Å, 1 La at 2.31 Å and 4 Ba (1 at 2.91, 2 at 2.94 and 1 at 3.22 Å)"}, "shortest_distances_of_other_pairs_Å": {"Ba–Rh": 3.41, "Ba–La": 3.67}, "lowest_mixture_of_other_formulas": [{"formula": "Ba2LaRhO6", "space_group": "Fm-3m", "share_of_atoms": 0.5, "formation_energy_eV_per_atom": -2.467, "structure_is_from": "Alexandria"}, {"formula": "Ba6Rh5O16", "space_group": "Cmce", "share_of_atoms": 0.45, "formation_energy_eV_per_atom": -1.955, "structure_is_by_analogy": true}, {"formula": "La2O2(O2)", "space_group": "C2/m", "share_of_atoms": 0.05, "formation_energy_eV_per_atom": -3.141, "structure_is_by_analogy": true}], "energy_above_that_mixture_meV_per_atom": 8}, "structure": {"cell": {"a": 5.872, "c": 7.363}, "sites": [["Ba", "1a", 0, 0, 0], ["Ba", "2d", "1/3", "2/3", 0.31], ["La", "1b", 0, 0, 0.5], ["Rh", "2d", "1/3", "2/3", 0.8473], ["O", "3e", 0.5, 0, 0], ["O", "6i", 0.1801, 0.8199, 0.6921]], "relaxed_in": "r²SCAN", "before_relaxation": {"source": "a calculated one from the Alexandria database", "space_group": "P-3m1", "cell": {"a": 5.947, "c": 7.435}, "sites": [["Ba", "1a", 0, 0, 0], ["Ba", "2d", "1/3", "2/3", 0.3099], ["La", "1b", 0, 0, 0.5], ["Rh", "2d", "1/3", "2/3", 0.8451], ["O", "3e", 0.5, 0, 0], ["O", "6i", 0.1791, 0.8209, 0.6894]]}}, "notes_on_the_results": {"notes": ["Through its 12 O, Ba1 shares faces with 6 Ba, 2 La and 6 Rh, and corners with 12 Ba. Through its 12 O, Ba2 shares faces with 6 Ba, 3 La and 5 Rh, and corners with 12 Ba. Through its 6 O, La shares faces with 8 Ba, and corners with 6 Rh. Through its 6 O, Rh shares faces with 8 Ba, and corners with 3 La and 3 Rh (Rh–O–Rh 180°).", "The Rh ions lie on a symmetry axis and, by a rough count from the net moment, may have their d level partly filled. Uniform strains that split it led to no clearly lower state, but no run started from a Jahn–Teller distortion that alternates from ion to ion. So r²SCAN could have missed a gap that needs such a distortion, or an order of the orbitals or charges."]}, "run_times": {"relaxation_and_ground_state": ["The learned potential PET-MAD, first guess at the structure, which DFT may not use (15 atoms): 14 s on 4 vCPUs (Intel Xeon).", "r²SCAN single point, 5 runs (15 atoms): from 12 s (48 k-points, spin-polarised) to 32 s (144 k-points, spin-polarised, light settings) on 4 vCPUs (AMD EPYC), summing to 95 s.", "r²SCAN single point, 15 runs (spin-polarised): from 8 s (15 atoms, 100 k-points, light settings) to 90 s (60 atoms, 144 k-points) on 16 vCPUs (AMD EPYC), summing to 5.8 min.", "r²SCAN relaxation, 4 runs (spin-polarised): from 17 s (15 atoms, 240 k-points, 6 steps) to 71 s (60 atoms, 54 k-points, 6 steps) on 16 vCPUs (AMD EPYC), summing to 2.5 min.", "r²SCAN single point (15 atoms, 100 k-points, spin-polarised, light settings): 32 s on 16 vCPUs (AMD EPYC).", "r²SCAN single point with band energies, 2 runs (15 atoms, 576 k-points, spin-polarised): 19 s (bands at 3 k-points) and 30 s (bands at 117 k-points) on 16 vCPUs (AMD EPYC).", "Together these used 2.7 vCPU-hours."]}}